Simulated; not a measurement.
{"formula": "Au2SbS2", "space_group": "C2/m", "property": "effective masses", "method": {"name": "r²SCAN+rVV10 without spin–orbit coupling or phonons, as the bare bands' conductivity masses, averaged over each edge's carriers at 300 K", "program": "The DFT code and BoltzTraP2 26.3.1", "known_error": "In our tests against HSE06 with spin–orbit coupling, r²SCAN's mean masses were 8% off for the electrons of 12 semiconductors and 13% off for the holes of nine, which were mostly too light."}, "notes": ["A carrier's mass is the harmonic mean over directions.", "The distance to the next band is the least at one k-point, among the states within 0.1 eV of the edge.", "Spin–orbit coupling on its heavy atoms can change the masses markedly.", "Coordinates of k are in the reciprocal axes of the conventional cell.", "The remaining notes are on the crystal's structure and ground state.", "Without spin–orbit coupling, a narrow gap in r²SCAN+rVV10 of a compound of Sb, Te, Hg or Tl can be too wide as well as too narrow."], "structure": {"cell": {"a": 6.506, "b": 14.528, "c": 5.139, "beta": 94.18}, "sites": [["Au", "4e", 0.25, 0.25, 0], ["Au", "4h", 0, 0.1323, 0.5], ["Sb", "4i", 0.2101, 0, 0.9407], ["S", "8j", 0.2046, 0.3746, 0.7256]], "relaxed_in": "r²SCAN+rVV10", "starting_structure": "a calculated one, made by putting other elements into a structure from the Materials Project or the Crystallography Open Database and relaxing it with the learned potential PET-OMat"}, "values": {"electron_mass_mₑ": 0.3, "electron_masses_by_direction_mₑ": {"at 7° from a": 0.13, "at 7° from the normal to the ab plane": 0.49, "along b": 21}, "electron_density_of_states_mass_mₑ": 1.1, "effective_density_of_conduction_states_at_300_K_per_cm3": 2.9e+19, "conduction_bottom_at": "near k = (0.49, 0.1, −0.49)", "distance_to_the_next_conduction_band_eV": 1.4, "hole_mass_mₑ": 0.84, "hole_masses_by_direction_mₑ": {"at 15° from [10−1]": 0.52, "along b": 0.91, "at 2° from [101]": 1.9}, "hole_density_of_states_mass_mₑ": 0.93, "effective_density_of_valence_states_at_300_K_per_cm3": 2.3e+19, "valence_top_at": "zone-boundary point k = (0, 0, 0.5)", "distance_to_the_next_valence_band_eV": 0.07}, "ground_state": {"method": "r²SCAN+rVV10", "program": "dft", "energy_above_hull_meV_per_atom": 34, "magnetic_order": "none"}, "run_times": {"this_property": ["r²SCAN+rVV10 single point with band energies, 6 runs (10 atoms, 90 k-points): from 10 s (bands at 74 k-points) to 20 s (bands at 248 k-points) on 16 vCPUs (AMD EPYC), summing to 84 s.", "r²SCAN+rVV10 single point with band energies (10 atoms, 90 k-points, bands at 1 k-point): 10 s on 4 vCPUs (AMD EPYC).", "BoltzTraP2, band interpolation and Boltzmann transport (10 atoms, 3 bands, 655 irreducible k-points): 30 s on 4 vCPUs (AMD EPYC).", "Together these used 25 vCPU-minutes."]}}